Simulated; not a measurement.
{"formula": "Na2C6O4Br2·4H2O", "space_group": "P-1", "property": "effective masses", "method": {"name": "r²SCAN+rVV10 without spin–orbit coupling or phonons, as the bare bands' conductivity masses, averaged over each edge's carriers at 300 K", "program": "The DFT code and BoltzTraP2 26.3.1"}, "notes": ["A carrier's mass is the harmonic mean over directions.", "The distance to the next band is the least at one k-point, among the states within 0.1 eV of the edge.", "A density-of-states mass gives the effective density of states at 300 K, and can lie under the conductivity mass where a band isn't parabolic.", "Values are capped at 50 mₑ. A heavier mass is only rough, and the interpolation's noise can make it far too light.", "Coordinates of k are in the reciprocal axes of the conventional cell.", "The remaining notes are on the crystal's structure and ground state.", "The gap in r²SCAN+rVV10 is typically 20 to 30% too narrow, by our tests."], "caution": "Some of these results are doubtful; see the notes after them.", "values": {"electron_mass_mₑ": 15, "electron_masses_by_direction_mₑ": {"at 15° from b": 7.5, "at 18° from a": 17, "normal to the ab plane": "over 50"}, "electron_mass_within_layers_mₑ": 14, "electron_density_of_states_mass_mₑ": 9.7, "effective_density_of_conduction_states_at_300_K_per_cm3": 7.6e+20, "conduction_bottom_at": "zone-boundary point k = (0.5, −0.5, 0)", "distance_to_the_next_conduction_band_eV": 0.01, "hole_mass_mₑ": 2.4, "hole_masses_by_direction_mₑ": {"at 20° from c": 0.9, "at 2° from a": 7.7, "normal to the ac plane": "over 50"}, "hole_mass_within_layers_mₑ": 2.0, "hole_density_of_states_mass_mₑ": 7.8, "effective_density_of_valence_states_at_300_K_per_cm3": 5.4e+20, "valence_top_at": "near k = (−0.42, 0.18, 0.2)", "distance_to_the_next_valence_band_eV": 0.02}, "structure": {"cell": {"a": 7.809, "b": 8.636, "c": 9.81, "alpha": 108.17, "beta": 111.77, "gamma": 93.84}, "sites": [["Na", "2i", 0.1468, 0.1491, 0.0014], ["Na", "2i", 0.3005, 0.0356, 0.6904], ["H", "2i", 0.0422, 0.8561, 0.3189], ["H", "2i", 0.0729, 0.0393, 0.342], ["H", "2i", 0.1769, 0.81, 0.905], ["H", "2i", 0.243, 0.8773, 0.0896], ["H", "2i", 0.3545, 0.8911, 0.3513], ["H", "2i", 0.3577, 0.0578, 0.3207], ["H", "2i", 0.4766, 0.289, 0.9861], ["H", "2i", 0.466, 0.8295, 0.9275], ["C", "2i", 0.2564, 0.518, 0.3601], ["C", "2i", 0.2488, 0.6587, 0.4747], ["C", "2i", 0.2667, 0.3627, 0.3753], ["C", "2i", 0.258, 0.3434, 0.524], ["C", "2i", 0.2539, 0.4859, 0.6399], ["C", "2i", 0.2557, 0.6434, 0.6292], ["O", "2i", 0.0193, 0.0649, 0.7242], ["O", "2i", 0.1446, 0.8729, 0.9897], ["O", "2i", 0.2378, 0.7984, 0.4634], ["O", "2i", 0.2789, 0.2364, 0.2771], ["O", "2i", 0.2537, 0.2012, 0.5295], ["O", "2i", 0.2594, 0.7746, 0.7331], ["O", "2i", 0.3945, 0.9497, 0.2946], ["O", "2i", 0.4365, 0.1768, 0.9782], ["Br", "2i", 0.2467, 0.5386, 0.1706], ["Br", "2i", 0.2425, 0.46, 0.8218]], "relaxed_in": "r²SCAN+rVV10", "starting_structure": "a measured one from the Crystallography Open Database"}, "ground_state": {"method": "r²SCAN+rVV10", "program": "dft", "energy_above_hull_meV_per_atom": 187, "magnetic_order": "none"}, "notes_on_the_results": {"notes": ["Electrons, whose edge lies at the zone-boundary point k = (0.5, −0.5, 0): 7.51 mₑ at 15° from b, 17.3 at 18° from a and 320 normal to the ab plane, with a harmonic mean of 15.5. Within the layers the mass runs from 7.75 mₑ at 4° from b to 80 at 14° from c, with a harmonic mean of 14.1, or 13.4 with the heavier counted as 50. Their density-of-states mass, with all bands and valleys, is 9.69 mₑ. At the edge's own wavevector, the next band lies 0.11 eV higher. Among the states within 0.1 eV of the edge, that vertical distance falls to about 0.01 eV.", "Holes, whose edge lies at a point near k = (−0.42, 0.18, 0.2): 0.90 mₑ at 20° from c, 7.68 at 2° from a and 270 normal to the ac plane, with a harmonic mean of 2.41. Within the layers the mass runs from 1.00 mₑ at 4° from c to 110 at 13° from the normal to the ac plane, with a harmonic mean of 1.97, or 1.95 with the heavier counted as 50. Their density-of-states mass, with all bands and valleys, is 7.75 mₑ. At the edge's own wavevector, the next band lies 0.24 eV lower. Among the states within 0.1 eV of the edge, that vertical distance falls to about 0.02 eV.", "The remaining notes are on the crystal's structure and ground state.", "Its volume ends 6% smaller than in the measured structure from which it began. The calculation leaves out thermal and zero-point expansion."], "on_the_method": {"known_error": "We have no test on bands as narrow as its electrons', whose masses depend strongly on the functional, and whose real carriers often hop as small polarons, while in our tests the holes' masses of nine semiconductors were 13% off HSE06's."}}, "run_times": {"this_property": ["r²SCAN+rVV10 single point with band energies, 7 runs (52 atoms, 3×3×3 k-mesh): from 13 s (bands at 1 k-point) to 60 s (bands at 320 k-points) on 16 vCPUs (AMD EPYC), summing to 4.4 min.", "BoltzTraP2, band interpolation and Boltzmann transport (52 atoms, 4 bands, 654 irreducible k-points): 30 s on 4 vCPUs (AMD EPYC).", "Together these used 73 vCPU-minutes."]}}